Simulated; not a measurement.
{"formula": "Cs2TaNiS4", "space_group": "Fddd", "property": "relaxed structure and formation energy", "method": {"name": "r²SCAN+rVV10", "program": "dft"}, "notes": ["A learned potential took the relaxation's first steps, and DFT finished it. No distortion of lower symmetry was looked for, except any that an order of spins or orbitals brings, so the crystal may be unstable against one.", "The values with spin–orbit coupling rest on a further run, with no atom moved and the spins started along c. All the others leave it out.", "The hull is built from a list of measured and predicted phases of these elements, in the same method. Most of those were relaxed by a learned potential and then loosely by DFT, which in a few left the potential's cell as it was.", "In our tests the cohesive energies of 22 transition metals missed by 0.4 eV per atom on average, and a compound carries its elements' errors in proportion.", "Our list of phases has no other structure of this formula, so none was compared.", "r²SCAN's large moments can open a gap in a chalcogenide or pnictide of Fe, Co or Ni that is really a metal, as FeSe is, though a real gap may also be over twice as wide.", "r²SCAN+rVV10 can choose the wrong magnetic order, or give one to a crystal that really has none."], "values": {"formation_energy_eV_per_atom": -1.278, "energy_above_hull_meV_per_atom": 9, "cohesive_energy_eV_per_atom": 4.67, "band_gap_eV": 0.7, "gap_is_direct": true, "least_direct_gap_eV": 0.7, "density_g_per_cm3": 4.45, "volume_Å3_per_atom": 29.55, "magnetic_order": "antiferromagnetic", "kind_of_order_is_decided_in_this_method": true, "net_moment_μB_per_formula_unit": 0.0, "formation_energy_with_spin_orbit_eV_per_atom": -1.277, "band_gap_with_spin_orbit_eV": 0.69, "dimensions_of_bonding": 3, "is_polar": false, "nearest_neighbours_Å": {"Ni–S": 2.28, "Ta–S": 2.29, "Cs–S": 3.56}, "neighbours": {"Cs": "8 S at 3.56 to 3.73 Å", "Ni": "4 S at 2.28 Å and 2 Ta at 2.79 Å [NiS₄ tetrahedron, angles 105 to 115°]", "Ta": "4 S at 2.29 Å and 2 Ni at 2.79 Å [TaS₄ tetrahedron, angles 104 to 115°]", "S": "1 Ni at 2.28 Å, 1 Ta at 2.29 Å (Ni–S–Ta 75°) and 4 Cs at 3.56 to 3.73 Å"}, "lowest_mixture_of_other_formulas": [{"formula": "Cs3TaS4", "space_group": "Pnma", "share_of_atoms": 0.625, "formation_energy_eV_per_atom": -1.55, "structure_is_from": "the Materials Project"}, {"formula": "Ni3S2", "space_group": "R32", "share_of_atoms": 0.156, "formation_energy_eV_per_atom": -0.445, "structure_is_from": "the Materials Project"}, {"formula": "CsTa3S6", "space_group": "P-62m", "share_of_atoms": 0.156, "formation_energy_eV_per_atom": -1.39, "structure_is_from": "our own calculations"}, {"formula": "NiS", "space_group": "P6_3/mmc", "share_of_atoms": 0.062, "formation_energy_eV_per_atom": -0.506}], "energy_above_that_mixture_meV_per_atom": 9}, "structure": {"origin_choice": 2, "cell": {"a": 5.574, "b": 14.12, "c": 24.028}, "sites": [["Cs", "16g", 0.125, 0.125, 0.3005], ["Ni", "8a", 0.125, 0.125, 0.125], ["Ta", "8b", 0.125, 0.125, 0.625], ["S", "32h", 0.1235, 0.2806, 0.4259]], "relaxed_in": "r²SCAN+rVV10", "before_relaxation": {"source": "a calculated one from the Alexandria database", "space_group": "Fddd", "origin_choice": 2, "cell": {"a": 5.613, "b": 14.49, "c": 24.97}, "sites": [["Cs", "16g", 0.125, 0.125, 0.2999], ["Ni", "8a", 0.125, 0.125, 0.125], ["Ta", "8b", 0.125, 0.125, 0.625], ["S", "32h", 0.1221, 0.2839, 0.4249]]}}, "notes_on_the_results": {"notes": ["Through its 4 S, Ni shares edges with 2 Ta. Through its 4 S, Ta shares edges with 2 Ni. That count leaves out Cs.", "The formation energy is relative to bcc Cs, ferromagnetic fcc Ni, bcc Ta and orthorhombic S₈.", "The relaxed crystal is itself among the listed phases, one from Alexandria.", "The band gap is direct, at a point near k = (0.4, 1, 0). The valence bands are as high at the zone-boundary point k = (0.5, 0.5, 0.5), to within 0.01 eV. Here k is in the reciprocal axes of the conventional cell."], "on_the_method": {"known_error": "On compounds with a large volume per atom in our tests, it missed measured formation enthalpies by 0.06 eV per atom and volumes by 1.7% on average. Its competing phases and elements may have used any of our builds. Put on one zero, their energies agreed within 0.13 meV per atom in nine of ten, but about one magnetic run in fifty ended in another state."}}, "run_times": {"relaxation_and_ground_state": ["The learned potential PET-OMat, first guess at the structure, which DFT may not use (16 atoms): 12 s on 4 vCPUs (AMD EPYC).", "r²SCAN+rVV10 single point, 4 runs (16 atoms): from 16 s (30 k-points, light settings) to 37 s (30 k-points, spin-polarised, light settings) on 4 vCPUs (Intel Xeon), summing to 1.7 min.", "r²SCAN+rVV10 single point, 7 runs (spin-polarised): from 13 s (16 atoms, 40 k-points, light settings) to 50 s (32 atoms, 20 k-points, light settings) on 16 vCPUs (Intel Xeon), summing to 3.6 min.", "r²SCAN+rVV10 relaxation (16 atoms, 40 k-points, spin-polarised, 6 steps): 34 s on 16 vCPUs (Intel Xeon).", "r²SCAN+rVV10 single point with band energies, 3 runs (16 atoms, spin-polarised): from 27 s (30 k-points, bands at 13 k-points) to 66 s (80 k-points, bands at 55 k-points) on 16 vCPUs (Intel Xeon), summing to 2.5 min.", "r²SCAN+rVV10+SOC single point with band energies (16 atoms, 30 k-points, bands at 13 k-points): 43 s on 16 vCPUs (Intel Xeon).", "Together these used 2.1 vCPU-hours."]}}